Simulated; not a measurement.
{"material": "amorphous Al₀.₉Si₀.₁O₁.₅₅ on GaAs", "family": "amorphous insulators on silicon, germanium and other cubic channels", "design": {"channel": "GaAs", "host": "Al", "guest": "Si", "share": 0.1, "nitrogen": 0}, "what": "one periodic stack of amorphous Al₀.₉Si₀.₁O₁.₅₅ and GaAs(001), with two interfaces", "formula": "Al54Ga48As40O105Si6", "method": "A stack is periodic, with two abrupt interfaces on GaAs(001), and has no native oxide, interlayer, hydrogen or fixed charge. Both of the channel's faces end in Ga. The insulator has just enough extra anions to take the electrons of the faces' cut bonds. The insulator was melted and quenched between the faces by the learned potential PET-MAD, with every mass set to 25 u, under restraints that keep the channel whole, its back bonds free of anions, the anions apart and the film unpolarised. Then r²SCAN relaxed it for up to about eight steps at one k-point, with the channel's inner planes held, and lined up the two sides by the potentials at their atoms. The insulator's edges are medians over 6 cells of the glass alone, which PET-MAD quenched and r²SCAN relaxed. They are from PBE0 with 1/ε∞ of exact exchange, in one snapshot of PET-MAD's zero-point and 300 K vibrations. The channel's edges are HSE06's at r²SCAN's lattice, with the valence edge raised as spin–orbit coupling raises r²SCAN's. The code is our DFT code, but for the channel's lattice and spin–orbit shift and the glass's ε∞, which are VASP's.", "check_against_measurements": {"summary": "This method failed its check, against internal photoemission from one group on 12 channels and photoemission from seven groups on silicon. Between channels, a change in the insulator's conduction edge over the channel's valence edge was 0.68 eV off (root mean square), where 0.5 was allowed and predicting no change gives 0.70. A change of insulator was 0.69 eV off for electrons, against 0.64, and 0.87 for holes, against 0.92. Without silica, both were about twice as far off as predicting no change. Against internal photoemission, the conduction edges of insulators other than silica lay 0.5 eV too low on silicon, on average, and 0.5 eV too high on germanium. Barriers for holes were 0.7 eV too high on average, and Al₂O₃'s and HfO₂'s on silicon 0.9 to 2.3 eV too high. Nine of the alloy channels weren't compared, SiGe among them. The channel's gap, which the barrier for electrons subtracts, is unchecked, as are the density, the permittivity and the bonds.", "properties": {}}, "caveats": ["The potential feels no long-range field, and it sets where the ions near the interface end up, and so the interface's dipole. Melting eight pairs again in r²SCAN moved their mean barriers by up to 0.7 eV, and the standard errors leave that out.", "A stack has a gap if r²SCAN gives it over 0.3 eV at its one k-point. The others are averaged in, and the mean is unsound if they are the majority.", "By our own rule, a cell is partly crystallised if its cations' strongest Bragg peak is over half a perfect crystal's. Glassy ones have 0.15 to 0.4 of it, and some lie between.", "The hybrid's gaps of these glasses can miss those of real films by about 2 eV either way. Silica's is 9.9 eV against a measured 8.9 (Afanas'ev and Stesmans, 2000)."], "against_photoemission": "This very pair wasn't compared. In the check's Al₂O₃ on GaAs, the insulator's conduction edge over the channel's valence edge is 0.12 eV below one group's measured value, and the barrier for holes is 1.19 eV above what follows from that group's gap of the insulator. This design may miss by another amount.", "this_stack": {"electron_barrier_ev": 2.348, "hole_barrier_ev": 3.921, "r2scan_gap_at_one_k_point_ev": 1.445}, "mean_of_all_stacks": {"electron_barrier_ev": 2.33, "hole_barrier_ev": 3.939, "percent_with_a_gap": 100.0}, "partly_crystallised": false, "strongest_bragg_peak_of_the_cations": 0.169, "mean_atom_of_the_channel_faces": {"bonds_to_insulator_anions": 2.125, "bonds_to_insulator_cations": 0.375, "bonds_along_the_face": 0.0, "share_with_under_four_bonds": 0.0}, "largest_force_left_ev_angstrom": 0.155, "quench_ps": 13.8, "structure_from_learned_potential": {"lattice_angstrom": [[11.336, 0.0, 0.0], [0.0, 11.336, 0.0], [0.0, 0.0, 32.236]], "sites_fractional": [["Ga", 0.9859, 0.9813, 0.4356], ["Ga", 0.3182, 0.2938, 0.4587], ["Ga", 0.0605, 0.5496, 0.4398], ["Ga", 0.2501, 0.772, 0.432], ["Ga", 0.4721, 0.9572, 0.4341], ["Ga", 0.7438, 0.2913, 0.4505], ["Ga", 0.5024, 0.5251, 0.4402], ["Ga", 0.7888, 0.7581, 0.4321], ["As", 0.1505, 0.3814, 0.4005], ["As", 0.3808, 0.1361, 0.4014], ["As", 0.1266, 0.8917, 0.3881], ["As", 0.3726, 0.6317, 0.3939], ["As", 0.6308, 0.3953, 0.3973], ["As", 0.8712, 0.1436, 0.405], ["As", 0.6352, 0.8704, 0.3951], ["As", 0.899, 0.6225, 0.3918], ["Ga", 0.0085, 0.2635, 0.3563], ["Ga", 0.2603, 0.0167, 0.351], ["Ga", 0.0072, 0.7567, 0.3485], ["Ga", 0.2515, 0.4993, 0.3506], ["Ga", 0.5037, 0.2535, 0.3539], ["Ga", 0.7542, 0.0102, 0.3541], ["Ga", 0.5051, 0.7515, 0.3509], ["Ga", 0.7601, 0.5056, 0.3507], ["As", 0.125, 0.125, 0.3077], ["As", 0.375, 0.375, 0.3077], ["As", 0.125, 0.625, 0.3077], ["As", 0.375, 0.875, 0.3077], ["As", 0.625, 0.125, 0.3077], ["As", 0.875, 0.375, 0.3077], ["As", 0.625, 0.625, 0.3077], ["As", 0.875, 0.875, 0.3077], ["Ga", 0.0, 0.0, 0.2638], ["Ga", 0.25, 0.25, 0.2638], ["Ga", 0.0, 0.5, 0.2638], ["Ga", 0.25, 0.75, 0.2638], ["Ga", 0.5, 0.0, 0.2638], ["Ga", 0.75, 0.25, 0.2638], ["Ga", 0.5, 0.5, 0.2638], ["Ga", 0.75, 0.75, 0.2638], ["As", 0.125, 0.375, 0.2198], ["As", 0.375, 0.125, 0.2198], ["As", 0.125, 0.875, 0.2198], ["As", 0.375, 0.625, 0.2198], ["As", 0.625, 0.375, 0.2198], ["As", 0.875, 0.125, 0.2198], ["As", 0.625, 0.875, 0.2198], ["As", 0.875, 0.625, 0.2198], ["Ga", 0.0, 0.25, 0.1758], ["Ga", 0.25, 0.0, 0.1758], ["Ga", 0.0, 0.75, 0.1758], ["Ga", 0.25, 0.5, 0.1758], ["Ga", 0.5, 0.25, 0.1758], ["Ga", 0.75, 0.0, 0.1758], ["Ga", 0.5, 0.75, 0.1758], ["Ga", 0.75, 0.5, 0.1758], ["As", 0.125, 0.125, 0.1319], ["As", 0.375, 0.375, 0.1319], ["As", 0.125, 0.625, 0.1319], ["As", 0.375, 0.875, 0.1319], ["As", 0.625, 0.125, 0.1319], ["As", 0.875, 0.375, 0.1319], ["As", 0.625, 0.625, 0.1319], ["As", 0.875, 0.875, 0.1319], ["Ga", 0.9936, 0.0015, 0.084], ["Ga", 0.2486, 0.2501, 0.0882], ["Ga", 0.9948, 0.5074, 0.0896], ["Ga", 0.2394, 0.7603, 0.0875], ["Ga", 0.4967, 0.0033, 0.0893], ["Ga", 0.743, 0.2489, 0.0869], ["Ga", 0.4945, 0.503, 0.0883], ["Ga", 0.7431, 0.7604, 0.0875], ["As", 0.1122, 0.372, 0.0483], ["As", 0.3701, 0.1219, 0.0432], ["As", 0.1151, 0.8778, 0.0342], ["As", 0.3678, 0.6353, 0.0482], ["As", 0.61, 0.3699, 0.0426], ["As", 0.8546, 0.1177, 0.0401], ["As", 0.6225, 0.8925, 0.0445], ["As", 0.8837, 0.6458, 0.0448], ["Ga", 0.961, 0.2735, 0.0065], ["Ga", 0.2656, 0.989, 0.994], ["Ga", 0.0159, 0.7294, 0.9849], ["Ga", 0.229, 0.5112, 0.0118], ["Ga", 0.5112, 0.2174, 0.997], ["Ga", 0.7317, 0.0082, 0.9843], ["Ga", 0.4689, 0.7878, 0.0082], ["Ga", 0.7594, 0.4992, 0.0155], ["Al", 0.2409, 0.5782, 0.9361], ["O", 0.2141, 0.3822, 0.4865], ["Al", 0.0022, 0.626, 0.81], ["Al", 0.3674, 0.6078, 0.8677], ["Al", 0.7879, 0.6018, 0.6016], ["O", 0.0563, 0.9693, 0.7293], ["O", 0.8852, 0.1399, 0.6299], ["O", 0.1969, 0.166, 0.7564], ["O", 0.4551, 0.371, 0.6243], ["Al", 0.4152, 0.7202, 0.7225], ["O", 0.0551, 0.1974, 0.6971], ["O", 0.5373, 0.0084, 0.8133], ["Al", 0.8518, 0.5634, 0.5056], ["Al", 0.0998, 0.8921, 0.6845], ["O", 0.4484, 0.3962, 0.4714], ["O", 0.3696, 0.8776, 0.9725], ["O", 0.6765, 0.7836, 0.8183], ["O", 0.2252, 0.4505, 0.6214], ["O", 0.7791, 0.4021, 0.4946], ["Al", 0.688, 0.7107, 0.9523], ["O", 0.2535, 0.2689, 0.675], ["Si", 0.5244, 0.4887, 0.7174], ["Al", 0.6086, 0.8909, 0.7836], ["O", 0.2163, 0.0997, 0.9495], ["Si", 0.2295, 0.8944, 0.5638], ["Al", 0.5701, 0.4495, 0.8193], ["O", 0.9236, 0.5166, 0.9132], ["O", 0.0174, 0.3397, 0.6285], ["Al", 0.4818, 0.91, 0.5324], ["Al", 0.5733, 0.1742, 0.8148], ["Al", 0.024, 0.1312, 0.7568], ["O", 0.1328, 0.6188, 0.9744], ["O", 0.8174, 0.6594, 0.662], ["O", 0.1655, 0.2914, 0.8279], ["O", 0.2727, 0.267, 0.5718], ["O", 0.1151, 0.4741, 0.6927], ["O", 0.3526, 0.4857, 0.5522], ["Al", 0.891, 0.6539, 0.8966], ["O", 0.4509, 0.7956, 0.7719], ["Si", 0.3275, 0.7981, 0.8017], ["Al", 0.0741, 0.899, 0.7767], ["Al", 0.0597, 0.0761, 0.5251], ["Al", 0.1073, 0.3359, 0.6723], ["O", 0.1047, 0.8266, 0.5507], ["Al", 0.0816, 0.398, 0.7903], ["O", 0.0832, 0.7262, 0.6984], ["O", 0.6989, 0.1548, 0.778], ["O", 0.73, 0.0102, 0.5866], ["Al", 0.8194, 0.433, 0.9379], ["Al", 0.6458, 0.6766, 0.519], ["Al", 0.3468, 0.5282, 0.7854], ["O", 0.3072, 0.4693, 0.966], ["O", 0.3447, 0.8489, 0.5399], ["O", 0.6211, 0.3916, 0.708], ["O", 0.7756, 0.9322, 0.7807], ["Al", 0.2076, 0.1401, 0.7017], ["Al", 0.0767, 0.3674, 0.5079], ["Al", 0.5943, 0.9825, 0.676], ["O", 0.3818, 0.1862, 0.4986], ["O", 0.7598, 0.8485, 0.9654], ["O", 0.0533, 0.5514, 0.7657], ["Al", 0.6406, 0.684, 0.8572], ["O", 0.3832, 0.1116, 0.8813], ["Al", 0.9662, 0.7159, 0.6596], ["O", 0.2387, 0.5108, 0.8868], ["O", 0.8256, 0.7628, 0.5903], ["Al", 0.7123, 0.3159, 0.5337], ["O", 0.8674, 0.3976, 0.9897], ["Al", 0.0392, 0.4817, 0.6051], ["O", 0.6148, 0.1453, 0.8756], ["Si", 0.2521, 0.4072, 0.5731], ["O", 0.5996, 0.0969, 0.9685], ["Al", 0.5237, 0.098, 0.9174], ["O", 0.3991, 0.4668, 0.6972], ["Al", 0.9047, 0.1662, 0.6827], ["Al", 0.7407, 0.044, 0.7427], ["Al", 0.8542, 0.3232, 0.6219], ["O", 0.4644, 0.0168, 0.6528], ["O", 0.2461, 0.411, 0.7739], ["O", 0.5024, 0.9382, 0.904], ["O", 0.6803, 0.1183, 0.688], ["O", 0.9846, 0.4856, 0.4868], ["O", 0.0425, 0.2198, 0.5101], ["O", 0.0221, 0.641, 0.6129], ["O", 0.377, 0.8011, 0.6815], ["O", 0.2156, 0.8435, 0.7767], ["O", 0.0013, 0.2107, 0.9571], ["Al", 0.3388, 0.391, 0.656], ["O", 0.529, 0.5929, 0.4973], ["Al", 0.2831, 0.2606, 0.7913], ["O", 0.6042, 0.8106, 0.5487], ["O", 0.8766, 0.9135, 0.862], ["O", 0.8498, 0.1695, 0.8492], ["O", 0.9811, 0.7821, 0.7908], ["O", 0.365, 0.8574, 0.4559], ["O", 0.881, 0.1008, 0.7305], ["O", 0.5423, 0.9823, 0.4869], ["Al", 0.8366, 0.8853, 0.916], ["O", 0.5026, 0.5001, 0.7678], ["O", 0.7437, 0.5859, 0.5478], ["O", 0.4226, 0.4838, 0.8371], ["O", 0.2226, 0.9991, 0.6798], ["Al", 0.0294, 0.7998, 0.493], ["O", 0.9524, 0.7687, 0.9308], ["O", 0.4647, 0.0612, 0.554], ["O", 0.3172, 0.6972, 0.9145], ["O", 0.2977, 0.6268, 0.741], ["O", 0.5383, 0.7318, 0.9591], ["O", 0.0252, 0.033, 0.803], ["O", 0.6908, 0.3297, 0.6271], ["O", 0.6386, 0.578, 0.6223], ["O", 0.8093, 0.2374, 0.5677], ["O", 0.6599, 0.321, 0.8185], ["Si", 0.0961, 0.1604, 0.9267], ["O", 0.0483, 0.0761, 0.8917], ["Al", 0.1517, 0.396, 0.8681], ["O", 0.6654, 0.5439, 0.8428], ["O", 0.2527, 0.888, 0.6121], ["Al", 0.6594, 0.6858, 0.6639], ["Al", 0.9814, 0.7534, 0.5752], ["Al", 0.685, 0.2782, 0.6794], ["Al", 0.8031, 0.2512, 0.8033], ["Al", 0.953, 0.0501, 0.8507], ["O", 0.3426, 0.8763, 0.8425], ["O", 0.4421, 0.2249, 0.9445], ["Al", 0.1465, 0.596, 0.7227], ["O", 0.0509, 0.4844, 0.8369], ["O", 0.8395, 0.3051, 0.6807], ["O", 0.5574, 0.6349, 0.7049], ["O", 0.959, 0.281, 0.7808], ["O", 0.066, 0.9632, 0.4864], ["O", 0.5872, 0.3965, 0.5527], ["O", 0.8901, 0.6744, 0.8434], ["Si", 0.8419, 0.0985, 0.5838], ["Al", 0.5837, 0.4274, 0.6082], ["O", 0.6175, 0.9389, 0.729], ["O", 0.8754, 0.4718, 0.5994], ["O", 0.1123, 0.4394, 0.5573], ["O", 0.9444, 0.0369, 0.5578], ["O", 0.4307, 0.231, 0.8016], ["Al", 0.5251, 0.1263, 0.5061], ["O", 0.9489, 0.693, 0.5245], ["O", 0.3062, 0.6611, 0.8189], ["Al", 0.7031, 0.861, 0.5927], ["O", 0.6508, 0.2126, 0.4975], ["Al", 0.3436, 0.926, 0.654], ["O", 0.7613, 0.306, 0.9196], ["Al", 0.4714, 0.4615, 0.5211], ["Al", 0.7594, 0.172, 0.8959], ["Al", 0.3127, 0.1977, 0.918], ["O", 0.1774, 0.2757, 0.9079], ["Al", 0.4389, 0.9856, 0.8551], ["O", 0.9075, 0.8458, 0.457], ["Al", 0.3259, 0.1425, 0.5485], ["O", 0.7422, 0.7271, 0.9002], ["O", 0.7267, 0.5609, 0.9618], ["Al", 0.44, 0.797, 0.9207], ["O", 0.2054, 0.0382, 0.5495], ["O", 0.7997, 0.039, 0.9272], ["Al", 0.8369, 0.8247, 0.8159], ["O", 0.9949, 0.8629, 0.6451], ["O", 0.6461, 0.8395, 0.6458], ["O", 0.7481, 0.665, 0.4772], ["O", 0.1247, 0.6993, 0.463], ["O", 0.4983, 0.7019, 0.877]]}, "structure_after_r2scan": {"lattice_angstrom": [[11.336, 0.0, 0.0], [0.0, 11.336, 0.0], [0.0, 0.0, 32.236]], "sites_fractional": [["Ga", 0.987, 0.9697, 0.4373], ["Ga", 0.3324, 0.2697, 0.4603], ["Ga", 0.06, 0.5394, 0.4388], ["Ga", 0.2477, 0.7626, 0.4314], ["Ga", 0.4738, 0.9461, 0.4352], ["Ga", 0.7491, 0.2751, 0.4506], ["Ga", 0.5051, 0.5102, 0.4414], ["Ga", 0.7892, 0.7495, 0.4336], ["As", 0.1481, 0.3726, 0.3997], ["As", 0.3876, 0.1285, 0.4017], ["As", 0.1249, 0.8852, 0.388], ["As", 0.3734, 0.6208, 0.3956], ["As", 0.6355, 0.3866, 0.3981], ["As", 0.8743, 0.1341, 0.4055], ["As", 0.6353, 0.8625, 0.3958], ["As", 0.8981, 0.6169, 0.3919], ["Ga", 0.0068, 0.2622, 0.356], ["Ga", 0.2583, 0.014, 0.3518], ["Ga", 0.0042, 0.7529, 0.3483], ["Ga", 0.2478, 0.4949, 0.351], ["Ga", 0.5047, 0.2531, 0.3539], ["Ga", 0.7529, 0.0062, 0.3548], ["Ga", 0.5016, 0.7461, 0.3519], ["Ga", 0.7581, 0.5031, 0.3509], ["As", 0.125, 0.125, 0.3077], ["As", 0.375, 0.375, 0.3077], ["As", 0.125, 0.625, 0.3077], ["As", 0.375, 0.875, 0.3077], ["As", 0.625, 0.125, 0.3077], ["As", 0.875, 0.375, 0.3077], ["As", 0.625, 0.625, 0.3077], ["As", 0.875, 0.875, 0.3077], ["Ga", 0.0, 0.0, 0.2638], ["Ga", 0.25, 0.25, 0.2638], ["Ga", 0.0, 0.5, 0.2638], ["Ga", 0.25, 0.75, 0.2638], ["Ga", 0.5, 0.0, 0.2638], ["Ga", 0.75, 0.25, 0.2638], ["Ga", 0.5, 0.5, 0.2638], ["Ga", 0.75, 0.75, 0.2638], ["As", 0.125, 0.375, 0.2198], ["As", 0.375, 0.125, 0.2198], ["As", 0.125, 0.875, 0.2198], ["As", 0.375, 0.625, 0.2198], ["As", 0.625, 0.375, 0.2198], ["As", 0.875, 0.125, 0.2198], ["As", 0.625, 0.875, 0.2198], ["As", 0.875, 0.625, 0.2198], ["Ga", 0.0, 0.25, 0.1758], ["Ga", 0.25, 0.0, 0.1758], ["Ga", 0.0, 0.75, 0.1758], ["Ga", 0.25, 0.5, 0.1758], ["Ga", 0.5, 0.25, 0.1758], ["Ga", 0.75, 0.0, 0.1758], ["Ga", 0.5, 0.75, 0.1758], ["Ga", 0.75, 0.5, 0.1758], ["As", 0.125, 0.125, 0.1319], ["As", 0.375, 0.375, 0.1319], ["As", 0.125, 0.625, 0.1319], ["As", 0.375, 0.875, 0.1319], ["As", 0.625, 0.125, 0.1319], ["As", 0.875, 0.375, 0.1319], ["As", 0.625, 0.625, 0.1319], ["As", 0.875, 0.875, 0.1319], ["Ga", 0.9952, 0.9991, 0.084], ["Ga", 0.2499, 0.248, 0.0879], ["Ga", 0.9973, 0.5036, 0.0891], ["Ga", 0.2403, 0.7585, 0.0875], ["Ga", 0.4979, 0.002, 0.0888], ["Ga", 0.7446, 0.2461, 0.0867], ["Ga", 0.4968, 0.4998, 0.0882], ["Ga", 0.7458, 0.7572, 0.0873], ["As", 0.1119, 0.3657, 0.0473], ["As", 0.3692, 0.1168, 0.0421], ["As", 0.1139, 0.8706, 0.0343], ["As", 0.3678, 0.6301, 0.0484], ["As", 0.6086, 0.3627, 0.0417], ["As", 0.8533, 0.1097, 0.0402], ["As", 0.622, 0.8856, 0.0441], ["As", 0.8828, 0.6385, 0.0437], ["Ga", 0.9622, 0.2626, 0.0061], ["Ga", 0.2658, 0.9776, 0.9942], ["Ga", 0.015, 0.7181, 0.9848], ["Ga", 0.2309, 0.5048, 0.0119], ["Ga", 0.5119, 0.207, 0.9951], ["Ga", 0.7298, 0.9941, 0.9839], ["Ga", 0.4689, 0.7788, 0.0079], ["Ga", 0.7604, 0.4884, 0.0148], ["Al", 0.2396, 0.5668, 0.9359], ["O", 0.2217, 0.3565, 0.4846], ["Al", 0.0039, 0.6095, 0.8099], ["Al", 0.3659, 0.594, 0.8675], ["Al", 0.7957, 0.5764, 0.6012], ["O", 0.0435, 0.9271, 0.7218], ["O", 0.8911, 0.1115, 0.6315], ["O", 0.1956, 0.1464, 0.7577], ["O", 0.4624, 0.3446, 0.6245], ["Al", 0.4206, 0.6975, 0.7225], ["O", 0.059, 0.1749, 0.698], ["O", 0.538, 0.9893, 0.8136], ["Al", 0.8631, 0.5533, 0.5065], ["Al", 0.1081, 0.8588, 0.6794], ["O", 0.4571, 0.3779, 0.4721], ["O", 0.3691, 0.8666, 0.9722], ["O", 0.6784, 0.7625, 0.8179], ["O", 0.2332, 0.4198, 0.6228], ["O", 0.7881, 0.3798, 0.4944], ["Al", 0.6874, 0.6964, 0.9521], ["O", 0.2589, 0.2398, 0.6756], ["Si", 0.5301, 0.4632, 0.7186], ["Al", 0.6118, 0.8724, 0.7848], ["O", 0.2154, 0.0836, 0.9486], ["Si", 0.2383, 0.8731, 0.5641], ["Al", 0.5713, 0.4322, 0.8207], ["O", 0.9255, 0.5007, 0.913], ["O", 0.0222, 0.3125, 0.6282], ["Al", 0.491, 0.8878, 0.5344], ["Al", 0.574, 0.1557, 0.8154], ["Al", 0.0241, 0.129, 0.7602], ["O", 0.1331, 0.6099, 0.9742], ["O", 0.8244, 0.6296, 0.6629], ["O", 0.1656, 0.2774, 0.8284], ["O", 0.2805, 0.2413, 0.5725], ["O", 0.1189, 0.4467, 0.694], ["O", 0.3595, 0.4602, 0.5527], ["Al", 0.8911, 0.6383, 0.8969], ["O", 0.4496, 0.7755, 0.7714], ["Si", 0.3241, 0.781, 0.7999], ["Al", 0.0692, 0.8782, 0.7715], ["Al", 0.0684, 0.0584, 0.5263], ["Al", 0.1142, 0.3113, 0.6715], ["O", 0.1139, 0.8072, 0.5513], ["Al", 0.0852, 0.385, 0.7909], ["O", 0.0931, 0.6956, 0.6951], ["O", 0.6989, 0.1367, 0.7784], ["O", 0.7386, 0.9838, 0.5869], ["Al", 0.8196, 0.4181, 0.9373], ["Al", 0.6532, 0.6554, 0.5199], ["Al", 0.3505, 0.5095, 0.786], ["O", 0.3087, 0.4609, 0.9662], ["O", 0.3535, 0.8266, 0.5403], ["O", 0.6288, 0.3671, 0.7098], ["O", 0.7788, 0.9136, 0.7819], ["Al", 0.2083, 0.1138, 0.7032], ["Al", 0.0846, 0.3482, 0.5067], ["Al", 0.6015, 0.9572, 0.6775], ["O", 0.3948, 0.1637, 0.5005], ["O", 0.7584, 0.8342, 0.9647], ["O", 0.0577, 0.5349, 0.7658], ["Al", 0.64, 0.6669, 0.8578], ["O", 0.3811, 0.0962, 0.88], ["Al", 0.9744, 0.6771, 0.6588], ["O", 0.2379, 0.4969, 0.8868], ["O", 0.8294, 0.7372, 0.5919], ["Al", 0.7234, 0.2944, 0.534], ["O", 0.8665, 0.3848, 0.9892], ["Al", 0.038, 0.4508, 0.6025], ["O", 0.6155, 0.1293, 0.8749], ["Si", 0.2604, 0.3813, 0.5743], ["O", 0.6, 0.0855, 0.9671], ["Al", 0.5222, 0.0833, 0.9165], ["O", 0.4059, 0.4356, 0.6983], ["Al", 0.9094, 0.1395, 0.6845], ["Al", 0.7454, 0.0247, 0.7443], ["Al", 0.8582, 0.2952, 0.6231], ["O", 0.4729, 0.9947, 0.6541], ["O", 0.2491, 0.393, 0.7742], ["O", 0.4991, 0.9234, 0.9032], ["O", 0.6906, 0.0926, 0.6895], ["O", 0.9927, 0.4712, 0.4872], ["O", 0.0472, 0.201, 0.5105], ["O", 0.0226, 0.6059, 0.6113], ["O", 0.3842, 0.7775, 0.6811], ["O", 0.2134, 0.8252, 0.7736], ["O", 0.9998, 0.1923, 0.9572], ["Al", 0.3471, 0.3601, 0.6569], ["O", 0.5347, 0.5739, 0.4986], ["Al", 0.2837, 0.2428, 0.7924], ["O", 0.6112, 0.7876, 0.5504], ["O", 0.879, 0.8951, 0.8618], ["O", 0.8505, 0.1489, 0.8484], ["O", 0.9809, 0.7622, 0.7899], ["O", 0.3558, 0.8574, 0.4548], ["O", 0.8869, 0.0848, 0.7341], ["O", 0.5493, 0.9585, 0.4882], ["Al", 0.8368, 0.8699, 0.9158], ["O", 0.5069, 0.4791, 0.7687], ["O", 0.7522, 0.564, 0.5475], ["O", 0.4233, 0.4691, 0.8375], ["O", 0.2279, 0.9736, 0.6809], ["Al", 0.0328, 0.7859, 0.495], ["O", 0.9519, 0.7547, 0.9304], ["O", 0.4751, 0.038, 0.556], ["O", 0.3152, 0.6854, 0.9136], ["O", 0.3038, 0.603, 0.7402], ["O", 0.5376, 0.7191, 0.9591], ["O", 0.0263, 0.0132, 0.8002], ["O", 0.6955, 0.3012, 0.6288], ["O", 0.6461, 0.5515, 0.6224], ["O", 0.8159, 0.2112, 0.5689], ["O", 0.6609, 0.3041, 0.8188], ["Si", 0.0946, 0.1439, 0.9264], ["O", 0.0493, 0.061, 0.8902], ["Al", 0.1498, 0.3817, 0.869], ["O", 0.6657, 0.526, 0.8446], ["O", 0.2612, 0.8684, 0.6127], ["Al", 0.6666, 0.6578, 0.6646], ["Al", 0.9911, 0.7416, 0.5804], ["Al", 0.6924, 0.2533, 0.6813], ["Al", 0.8013, 0.2339, 0.8042], ["Al", 0.9552, 0.0299, 0.8492], ["O", 0.3376, 0.8622, 0.8401], ["O", 0.4405, 0.2103, 0.9428], ["Al", 0.1534, 0.5699, 0.7227], ["O", 0.0519, 0.4704, 0.8371], ["O", 0.8467, 0.2795, 0.6814], ["O", 0.562, 0.6085, 0.705], ["O", 0.9594, 0.2695, 0.7822], ["O", 0.0714, 0.9476, 0.4872], ["O", 0.5972, 0.3741, 0.5534], ["O", 0.8919, 0.6571, 0.8435], ["Si", 0.8494, 0.0732, 0.5849], ["Al", 0.5918, 0.4007, 0.6091], ["O", 0.6214, 0.9175, 0.7305], ["O", 0.8755, 0.4404, 0.5983], ["O", 0.1218, 0.413, 0.5572], ["O", 0.955, 0.015, 0.5595], ["O", 0.4314, 0.2116, 0.8014], ["Al", 0.5374, 0.1025, 0.5082], ["O", 0.9547, 0.6805, 0.5267], ["O", 0.3043, 0.6442, 0.8181], ["Al", 0.7095, 0.8356, 0.5945], ["O", 0.6603, 0.1907, 0.498], ["Al", 0.3518, 0.9048, 0.655], ["O", 0.7645, 0.2905, 0.9181], ["Al", 0.4807, 0.44, 0.5222], ["Al", 0.7605, 0.1549, 0.8955], ["Al", 0.3107, 0.1809, 0.9171], ["O", 0.1751, 0.2606, 0.9079], ["Al", 0.4351, 0.9685, 0.8543], ["O", 0.9078, 0.8359, 0.4588], ["Al", 0.3368, 0.1184, 0.5497], ["O", 0.7422, 0.7124, 0.8999], ["O", 0.7269, 0.5464, 0.9605], ["Al", 0.4391, 0.7828, 0.9207], ["O", 0.2149, 0.0167, 0.5497], ["O", 0.8002, 0.0234, 0.9266], ["Al", 0.8391, 0.8043, 0.8165], ["O", 0.0118, 0.8188, 0.6362], ["O", 0.6532, 0.8136, 0.6475], ["O", 0.7546, 0.6499, 0.4778], ["O", 0.1234, 0.6881, 0.4621], ["O", 0.4971, 0.6879, 0.8765]]}, "definitions": "The barrier for holes is the channel's valence edge less the insulator's, and that for electrons is the insulator's conduction edge less the channel's. By our own rule, the glass's valence edge passes over one filled level for every 20 anions, which in oxides usually puts it 0.2 to 0.7 eV under the highest, and with nitrogen can put it further. Its conduction edge passes over up to as many empty levels that are spread over fewer than ten atoms.", "run_times": ["r²SCAN and HSE06 on the channel's crystal in our DFT code (8 atoms): 46 s on 16 vCPUs (Intel Xeon).", "melt, quench and vibrations of the glass with PET-MAD, 6 runs (125 atoms): 2,697 to 4,099 s each on 4 vCPUs (AMD EPYC).", "r²SCAN relaxation of the glass in our DFT code, 6 runs (125 atoms): 99 to 333 s each on 16 vCPUs (AMD EPYC, Intel Xeon).", "levels of the glass in our DFT code, once with HSE06 and twice with dielectric-dependent PBE0, 6 runs (125 atoms): 133 to 356 s each on 16 vCPUs (AMD EPYC, Intel Xeon).", "melt and quench of the insulator on the channel with PET-MAD, 10 runs (253 atoms): 707 to 1,583 s each on 16 vCPUs (Intel Xeon).", "r²SCAN relaxation of the stack in our DFT code, 10 runs (253 atoms): 194 to 697 s each on 16 vCPUs (Intel Xeon)."]}